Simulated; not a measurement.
{"title": "Later ligand exchange, on α-cristobalite SiO₂(101) with 4.9 single silanols per nm²: first SiH(NMe₂)₃ binds at O–H and loses NMe₂ as HNMe₂; and in this step the grafted group loses NMe₂ as HNMe₂ to another O–H", "sort": "later ligand exchange", "process": "Steps of this sort occur in a precursor's half-cycle of atomic layer deposition. These molecules and this surface are one of many combinations that were calculated for comparison, and need not be a working process.", "equation": "O–H* + O–SiH(NMe₂)₂* → (O)₂SiH(NMe₂)* + HNMe₂", "notation": "A star marks what is bound to the surface. The atoms before a grafted atom count the surface's hydrogens that its ligands have taken, and it may be bonded to more. NMe₂ is dimethylamido.", "surface": "α-cristobalite SiO₂(101) with 4.9 single silanols per nm², carrying the product of O–H* + SiH(NMe₂)₃ → O–SiH(NMe₂)₂* + HNMe₂. Its Si atom is bonded to one O of the face's own", "molecules": ["SiH(NMe₂)₃, tris(dimethylamino)silane (3DMAS)", "HNMe₂, dimethylamine"], "series": [{"series": "on several surfaces: first SiH(NMe₂)₃ binds at X–H and loses NMe₂ as HNMe₂; and in this step the grafted group loses NMe₂ as HNMe₂ to another X–H", "what_changes": "the surface", "here": "α-cristobalite SiO₂(101) with 4.9 single silanols per nm²"}, {"series": "on α-cristobalite SiO₂(101) with 4.9 single silanols per nm²: SiH(NMe₂)₃ loses one NMe₂ after another, the first as it arrives from the gas", "what_changes": "the number of ligands already lost", "here": 1}], "method": {"slab": "The slab was cut from the bulk crystal, with two sheets of tetrahedra. Its lowest layers are held at the bulk's places, and their cut bonds are capped with H. Its top was annealed with the learned potential PET-MAD-S 1.6, and r²SCAN+rVV10 then chose among several forms. The cell has r²SCAN+rVV10's own lattice constants. For this record DFT relaxed all but the 40 held atoms of the slab's 131 (Si₃₃C₄H₂₈N₂O₆₄), in a periodic cell of 12.86 by 12.86 Å at 99° (1.63 nm²) that is 25 Å high. Any DFT that went into making the slab beforehand, as for its lattice constants, was done in our DFT code, another plane-wave PAW code.", "dft": "Plane-wave PAW DFT in VASP 6.6.1, with a cutoff of 500 eV, the Γ point alone, Gaussian smearing of 0.01 eV and a dipole correction. Each gas is one molecule in a box, at the same cutoff. The PAW datasets are VASP's C_GW_new, H_GW, N_GW_new, O_GW_new and Si, whose projectors are applied in real space on slabs. Structures were converged on r²SCAN+rVV10's own forces, to 0.03 eV/Å unless a doubt says otherwise, by our optimiser, in which a learned potential only chooses the next point. Each energy is then a single point from a fresh start, with its total moment held at a whole number. Where a closed shell on a slab had orbitals that polarise easily, or a narrow gap, a start with opposed moments was tried too, and a triplet if that won, if the gap was narrow or, in r²SCAN+rVV10, if one atom had filled and empty levels close together. A molecule with a small gap was tried at other total moments. Other methods began from r²SCAN+rVV10's moments, and on a slab kept an open shell's total. The lowest state is given, and that search can miss a lower one. The values in HSE06-D3(BJ), rev-vdW-DF2 and RPBE are such single points on r²SCAN+rVV10's structures, and not those methods' own minima or saddles. RPBE has no dispersion term, so can put a state that dispersion binds, as it does a large adsorbed molecule, far too high. Short launches in RPBE start each run, seed its spins, and print the charges of r²SCAN+rVV10's orbitals, which they then hold still. Their energies and forces, of which VASP can warn, aren't used.", "search": "Paths were searched with the potential PET-MAD (PET-MAD-S 1.6, learned from r²SCAN without spin), with D3(BJ) added. From 10 choices of reacting atoms it relaxed 224 poses with the bonds half made, tried to climb from 32 of them to saddles, and drove the bonds from 20 other starts, and found 36 paths, repeats included. The choices were of these sorts: at an OH bonded to one Si, with that group's own hydrogen; at an OH bonded to one Si, whose proton is passed on by an OH bonded to one Si. A second learned potential made 189 further searches for saddles. 9 of the lowest paths were then tried in DFT. The record gives one that runs downhill from the gas if there is one, and otherwise the lowest, preferring those without side reactions. Each saddle has a negative curvature in DFT, and was followed down on both sides. A lower path, or another reaction altogether, may exist.", "clusters": "A value “on a cluster” is the slab's in HSE06-D3(BJ), plus the named method's less HSE06-D3(BJ)'s on C4H22N2O3Si3, which is cut from each structure around the reacting atoms, with H on its 7 cut bonds. A gas is its own cluster. Those runs are PySCF's, all-electron and scalar-relativistic (X2C), with density fitting and no counterpoise correction. The functionals are in x2c-TZVPPall with added diffuse functions, and the VV10 and rVV10 terms are evaluated on densities that were converged without them. Whatever the cluster leaves out, such as most of a molecule's binding by dispersion, stays the hybrid's. As a test of the cut, the change from r²SCAN+rVV10 to HSE06-D3(BJ) in the barrier differs by 0.00 eV between cluster and slab, or 1% of that value. In six other cases, ωB97M-V's values on a cluster lay a mean 0.07 eV (6%) from its values on the whole slab in our DFT code, mostly binding more, and 0.19 eV (25%) for one adsorption.", "zero_point_terms": "They are harmonic, from the vibrations of 16 atoms at and around the reacting bonds, with all the others held. Each is for r²SCAN+rVV10's own states, and needn't suit a method whose value is between others. DFT's are from central differences of 0.03 Å, which soften the turning of an X–H, so that a free H₂'s or HF's reads up to about 200i cm⁻¹. "}, "known_errors": ["This sort of step missed our check against measurements. Against 4 measured apparent activation energies, of silanes with silica's OH and of water with Al–CH₃, with zero-point terms added, r²SCAN+rVV10 was off by 0.27 eV on average (31% of their mean size), and too low in 2. On the same structures the error was 0.26 eV (30%) in HSE06-D3(BJ), 0.28 eV (33%) in rev-vdW-DF2, 0.48 eV (56%) in RPBE. Of 5 differences over 0.3 eV between those cases, r²SCAN+rVV10 had the right sign in 3, and was off by 0.45 eV (55%) on average. One reference was measured in supercritical CO₂, and one is our slope through two measured rates. No barrier of a metal precursor, or on a nitride, was checked. As a rough test of energies, one molecule's ligand exchanges in r²SCAN+rVV10 released this share of a whole cycle's measured heat, which includes the film's condensation: 72% for Al₂O₃. These checks, and any counts of repeated searches, are from calculations in our DFT code, another code. On our DFT code's structures for 81 cases, VASP's barriers and energies differed from that code's by a mean 0.016 eV in r²SCAN+rVV10 (1.4% of their mean size), by 0.009 eV or less in HSE06-D3(BJ) and RPBE (under 1%), and by 0.031 eV in rev-vdW-DF2 (3%). In the 38 quickest of 64 cases that were repeated whole, r²SCAN+rVV10's values differed by a median 0.013 eV (1%). But three of those searches ended with another path or site, and had values up to fourfold, or 1.5 eV, apart.", "In 97 random steps of this kind, searched with one potential, a second search with twice the tries found a path more than 0.1 eV lower, or one with no barrier, in 16, where barriers averaged 0.9 eV. Three slower ones hadn't ended, and neither search can find a mechanism that wasn't among its routes.", "In our DFT code, a finer k-mesh moved barriers and reaction energies by under 0.01 eV on average (under 1%), and by 0.17 eV at most.", "Energies are electronic ones, extrapolated to no smearing, with no zero-point, thermal or entropy terms and no spin–orbit coupling. They hold for this slab and coverage, and the slab's size wasn't varied for this case."], "doubts": ["Some of these results are doubtful; see the notes after them."], "reacting_bonds": {"site_and_mechanism": "at an OH bonded to one Si, with that group's own hydrogen", "bonds_to_form": ["H108–N115", "Si112–O97"], "bonds_to_break": ["O97–H108"], "bonds_free_to_break_or_stay": ["Si112–N115"]}, "outcome": "One saddle was found on the path.", "values": [{"quantity": "barrier", "definition": "The energy of the saddle less that of the surface before the step. The path itself starts 0.04 eV above the latter, and no barrier between those two was calculated.", "eV": {"r²SCAN+rVV10": 0.62, "HSE06-D3(BJ)": 0.72, "rev-vdW-DF2": 0.62, "RPBE": 1.0, "ωB97M-V on a cluster": 0.64}}, {"quantity": "reverse barrier, with further reactions", "definition": "The energy of the saddle less that of the path's end. It isn't that of the equation as written, since other bonds have changed too (in the path's end, H101–N124 formed).", "eV": {"r²SCAN+rVV10": 0.84, "HSE06-D3(BJ)": 0.78, "rev-vdW-DF2": 0.78, "RPBE": 0.51, "ωB97M-V on a cluster": 0.79}}, {"quantity": "reaction energy", "definition": "The energy of the products apart less that of the surface before the step. It's negative where the step releases energy. The surface after was relaxed from this path's end, and may not be in its lowest form.", "eV": {"r²SCAN+rVV10": 0.01, "HSE06-D3(BJ)": 0.03, "rev-vdW-DF2": 0.05, "RPBE": -0.42, "ωB97M-V on a cluster": -0.02}}, {"quantity": "reaction energy before anything leaves, with further reactions", "definition": "The energy of the path's end less that of the surface before the step. It isn't that of the equation as written, since other bonds have changed too (in the path's end, H101–N124 formed).", "eV": {"r²SCAN+rVV10": -0.22, "HSE06-D3(BJ)": -0.07, "rev-vdW-DF2": -0.16, "RPBE": 0.48, "ωB97M-V on a cluster": -0.15}}, {"quantity": "desorption energy of what leaves, with further reactions", "definition": "The energy of the products apart less that of the path's end. It includes the surface's relaxation afterwards, and no barrier to it was searched for. It isn't that of the equation as written, since other bonds have changed too (in the path's end, H101–N124 formed).", "eV": {"r²SCAN+rVV10": 0.23, "HSE06-D3(BJ)": 0.09, "rev-vdW-DF2": 0.21, "RPBE": -0.91, "ωB97M-V on a cluster": 0.13}}], "notes": ["A separate search over sites and conformers found no product of this equation alone that lies more than 0.05 eV below this path's.", "No rate is given, since the barrier or the vibrations that were calculated don't support one.", "HSE06-D3(BJ)'s exact exchange is on VASP's coarser grid (PRECFOCK = Fast). "], "states": {"about": "All of these are r²SCAN+rVV10's, unless a key names another method. An atom's number is its place in the cell, and a bonded neighbour is any atom within about 1.3 times the sum of the covalent radii, which at a saddle can be a mere contact. Energies count from the surface before the step, with any arriving gas far away. An imaginary wavenumber is from DFT's curvature along a direction that the optimiser's model gave, so its size is roughly a lower limit. Stiff vibrations are the harmonic ones above 1300 cm⁻¹, of the atoms around the reacting bonds alone. A slab's gap and edges are those of the whole thin slab at its k-points, surface states and underside included, so they aren't the material's own. Where a molecule has no bound empty level, its LUMO is a state of its box. The dipole is the whole cell's, and is positive where its positive end is on top. Bader's charges are from VASP's smooth valence density, in basins that critic2 found, and in tests lay up to 0.23 e from those of our DFT code (about 6% of Si's, and 10% of H's). ", "in_order": [{"state": "the surface before the step", "is": "a minimum", "energy_eV": 0.0, "lengths_Å": {"H108–N115": 4.66, "Si112–O97": 4.21, "O97–H108": 0.97, "Si112–N115": 1.76}, "bonded_neighbours_Å": {"O97": "H108 0.97, Si73 1.62", "H108": "O97 0.97", "N115": "C116 1.47, C114 1.47, Si112 1.76"}, "bader_charges_e": {"O97": -1.48, "H108": 0.68, "Si112": 3.01, "N115": -1.5}, "gap_eV": {"r²SCAN+rVV10": 4.43, "HSE06-D3(BJ)": 5.27}, "band_edges_from_the_vacuum_eV": {"r²SCAN+rVV10": {"highest_filled": -5.45, "lowest_empty": -1.02}, "HSE06-D3(BJ)": {"highest_filled": -6.13, "lowest_empty": -0.86}}, "dipole_e_Å": 0.43}, {"state": "the path's start", "is": "a minimum", "energy_eV": 0.04, "lengths_Å": {"H108–N115": 1.93, "Si112–O97": 3.63, "O97–H108": 0.98, "Si112–N115": 1.73}}, {"state": "the saddle", "is": "a saddle", "energy_eV": 0.62, "lengths_Å": {"H108–N115": 1.04, "Si112–O97": 2.52, "O97–H108": 1.74, "Si112–N115": 1.85}, "angles_deg": {"O97–H108–N115": 123, "Si112–N115–H108": 101, "H108–O97–Si112": 62, "N115–Si112–O97": 67}, "bonded_neighbours_Å": {"O97": "Si73 1.58", "H108": "N115 1.04", "N115": "H108 1.04, C116 1.48, C114 1.48, Si112 1.85"}, "bader_charges_e": {"O97": -1.55, "H108": 0.58, "Si112": 3.01, "N115": -1.45}, "gap_eV": {"r²SCAN+rVV10": 5.26, "HSE06-D3(BJ)": 5.94}, "dipole_e_Å": 0.87}, {"state": "the path's end", "is": "a minimum", "energy_eV": -0.22, "lengths_Å": {"H108–N115": 1.02, "Si112–O97": 1.66, "O97–H108": 2.58, "Si112–N115": 2.0}, "bonded_neighbours_Å": {"O97": "Si73 1.64, Si112 1.66", "H108": "N115 1.02", "N115": "H108 1.02, C116 1.48, C114 1.48, Si112 2.00"}, "bader_charges_e": {"O97": -1.63, "H108": 0.49, "Si112": 3.07, "N115": -1.34}, "gap_eV": {"r²SCAN+rVV10": 5.25, "HSE06-D3(BJ)": 6.12}, "dipole_e_Å": 0.77, "other_bonds_since_the_reactants": "H101–N124 formed, and O98–H101 parted"}, {"state": "the surface after the step", "is": "a minimum", "lengths_Å": {"Si112–O97": 1.63}, "stiff_vibrations_per_cm": [2274], "bonded_neighbours_Å": {"O97": "Si73 1.62, Si112 1.63", "Si112": "H113 1.47, O97 1.63, O104 1.63, N124 1.74"}, "bader_charges_e": {"O97": -1.64, "Si112": 3.05}, "gap_eV": {"r²SCAN+rVV10": 5.16, "HSE06-D3(BJ)": 6.02}, "band_edges_from_the_vacuum_eV": {"r²SCAN+rVV10": {"highest_filled": -6.37, "lowest_empty": -1.21}, "HSE06-D3(BJ)": {"highest_filled": -7.06, "lowest_empty": -1.04}}, "dipole_e_Å": 0.2}, {"state": "the leaving gas", "is": "a molecule of C₂H₇N", "lengths_Å": {"H108–N115": 1.01}, "bonded_neighbours_Å": {"H108": "N115 1.01", "N115": "H108 1.01, C114 1.45, C116 1.45"}, "bader_charges_e": {"H108": 0.4, "N115": -1.14}, "homo_lumo_gap_eV": {"r²SCAN+rVV10": 5.13, "HSE06-D3(BJ)": 5.61}}]}, "structures": {"about": "Positions in Å of the reacting groups and the atoms that hold them, with the vacuum along +z. The slab is periodic in its plane, so two bonded atoms may be printed a cell apart. The minima and saddles are r²SCAN+rVV10's."}, "notes_on_the_results": {"doubts": ["By the path's end, H101–N124 formed, and O98–H101 parted too. The equation doesn't show that, and the energies include it.", "No sound way on from there was found, so a higher saddle may follow."]}, "run_times": ["search for the lowest product with the learned potential PET-MAD and D3(BJ), 2 runs (131 to 141 atoms): 621 to 885 s each on 16 vCPUs (AMD EPYC).", "first guesses at the step's saddles with the learned potential PET-MAD and D3(BJ), 2 runs (131 to 141 atoms): 592 to 659 s each on 16 vCPUs (AMD EPYC, Intel Xeon).", "relaxations with a learned potential, and not DFT, 2 runs (121 to 131 atoms): 25 to 60 s each on one shared H100.", "checks of the proposed structures with the learned potential PET-MAD and D3(BJ), 3 runs (131 to 141 atoms): 99 to 223 s each on 8 vCPUs (AMD EPYC).", "search for the step's paths with the learned potential PET-MAD and D3(BJ) (131 atoms): 6,731 s on 16 vCPUs (AMD EPYC).", "searches for saddles and their ends with a learned potential, and not DFT, 3 runs (131 atoms): 33 to 267 s each on one shared H100.", "single points of a molecule or a capped cluster in HSE06-D3(BJ), ωB97M-V, r²SCAN+rVV10, in a triple-zeta basis, in PySCF, 3 runs (34 atoms): 281 to 347 s each on 16 vCPUs (AMD EPYC, Intel Xeon).", "single points of a molecule or a capped cluster in HSE06-D3(BJ), ωB97M-V, r²SCAN+rVV10, in a triple-zeta basis, in PySCF, 2 runs (10 to 24 atoms): 28 to 154 s each on 8 vCPUs (AMD EPYC, Intel Xeon)."]}